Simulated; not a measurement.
{"formula": "BaCaGa4O8", "space_group": "Imm2", "property": "Seebeck coefficient against doping and temperature", "of": {"carriers": "holes"}, "method": {"name": "Boltzmann equation at a constant relaxation time, on r²SCAN's bands with spin–orbit coupling", "program": "The DFT code and BoltzTraP2 26.3.1"}, "notes": ["BoltzTraP2 interpolated the bands from 120 k-points that symmetry leaves distinct, and misses further points near the edges by about 2 meV.", "Each mass is that of one parabolic band with as many holes and the same conductivity or Seebeck coefficient.", "The values without an axis are for grains of all orientations side by side.", "While one sign of carrier conducts, the coefficient depends on how the relaxation time changes with energy, and not on its length. The second set of values has scattering in proportion to the density of states, which in doped crystals missed measurements by more, nearly always falling short, and sometimes had the wrong sign.", "Doping only moves the Fermi level in the static crystal's bands, which is crude at 10²¹ per cm³. Phonon drag and polarons are left out, and whether the crystal can be so doped or so heated isn't calculated.", "The remaining notes are on the crystal's structure and ground state.", "The gap in r²SCAN is typically 20 to 30% too narrow, by our tests."], "caution": "Some of these results are doubtful; see the notes after them.", "values": {"net_doping_per_cm3": [1e+18, 1e+19, 1e+20, 1e+21], "seebeck_coefficient_microvolt_per_K": {"300 K": [670, 472, 277, 109], "600 K": [780, 582, 385, 197], "900 K": [844, 646, 448, 255]}, "seebeck_coefficient_with_scattering_by_density_of_states_microvolt_per_K": {"300 K": [615, 417, 221, 37], "600 K": [712, 513, 316, 122], "900 K": [775, 577, 378, 183]}, "seebeck_coefficient_by_axis_microvolt_per_K": {"a": {"300 K": [653, 455, 259, 82], "600 K": [750, 552, 354, 163], "900 K": [811, 613, 415, 220]}, "b": {"300 K": [709, 511, 315, 144], "600 K": [833, 634, 437, 250], "900 K": [896, 698, 500, 306]}, "c": {"300 K": [721, 523, 330, 166], "600 K": [823, 625, 427, 234], "900 K": [870, 672, 473, 277]}}, "conductivity_over_relaxation_time_1e18_per_ohm_m_s": {"300 K": [0.0096, 0.095, 0.92, 6.7], "600 K": [0.0045, 0.045, 0.44, 3.7], "900 K": [0.0027, 0.027, 0.26, 2.4]}, "conductivity_over_relaxation_time_by_axis_1e18_per_ohm_m_s": {"a": {"300 K": [0.021, 0.21, 2.0, 13], "600 K": [0.0082, 0.082, 0.8, 6.3], "900 K": [0.0041, 0.041, 0.41, 3.6]}, "b": {"300 K": [0.003, 0.03, 0.3, 2.7], "600 K": [0.002, 0.02, 0.2, 1.9], "900 K": [0.0015, 0.015, 0.15, 1.5]}, "c": {"300 K": [0.0046, 0.046, 0.46, 4.6], "600 K": [0.0033, 0.033, 0.33, 3.1], "900 K": [0.0023, 0.023, 0.23, 2.2]}}, "fermi_level_below_the_valence_band_top_eV": {"300 K": [-0.15, -0.09, -0.02, 0.06], "600 K": [-0.37, -0.25, -0.13, 0.0], "900 K": [-0.62, -0.44, -0.26, -0.08]}, "conductivity_mass_in_electron_masses": {"300 K": [2.9, 3.0, 3.1, 4.2], "600 K": [6.2, 6.3, 6.4, 7.5], "900 K": [11, 11, 11, 12]}, "seebeck_mass_in_electron_masses": {"300 K": [3.9, 3.9, 3.9, 4.0], "600 K": [4.6, 4.6, 4.6, 4.7], "900 K": [5.0, 5.1, 5.1, 5.1]}, "highest_power_factor_over_relaxation_time_1e10_W_per_m_K2_s": {"300 K": 9.3, "600 K": 15, "900 K": 16}, "doping_at_that_power_factor_per_cm3": {"300 K": 4e+20, "600 K": 1e+21, "900 K": 1e+21}, "seebeck_coefficient_at_that_power_factor_microvolt_per_K": {"300 K": 168, "600 K": 197, "900 K": 255}, "gap_of_these_bands_eV": 3.84}, "structure": {"cell": {"a": 8.235, "b": 9.185, "c": 5.159}, "sites": [["Ba", "2a", 0, 0, 0], ["Ca", "2b", 0, 0.5, 0.4207], ["Ga", "8e", 0.2084, 0.3325, 0.9495], ["O", "4c", 0.1925, 0, 0.5633], ["O", "4d", 0, 0.3262, 0.0786], ["O", "8e", 0.2047, 0.3345, 0.5918]], "relaxed_in": "r²SCAN", "starting_structure": "a measured one from the Crystallography Open Database"}, "ground_state": {"method": "r²SCAN", "program": "dft", "energy_above_hull_meV_per_atom": 0, "magnetic_order": "none"}, "notes_on_the_results": {"notes": ["The bands have a gap of 3.84 eV, against a gap of 3.84 eV without spin–orbit coupling.", "Within 0.3 eV of their top, the valence bands have maxima at Γ (one valley), at Γ (one valley, 0.08 eV lower), at Γ (one valley, 0.15 eV lower), at the zone-boundary point k = (0, 1, 0) (one valley, 0.15 eV lower) and further off at other points. Here k is in the reciprocal axes of the conventional cell. Valleys with a barrier of under 15 meV between them count as one.", "The highest power factor is sought among the dopings of 10¹⁷ to 10²¹ per cm³ that give the coefficient the carriers' own sign, and leave the Fermi level within 0.5 eV of the gap. At 600 and 900 K it is still rising at one of those limits."], "on_the_method": {"known_error": "In our only tests with gaps over 1 eV in r²SCAN, on three oxides and TiCoSb, whose gaps reach 2.2 eV, it fell short of all 14 measured coefficients, typically by a third."}}, "run_times": {"this_property": ["r²SCAN+SOC single point with band energies, 3 runs (14 atoms, 45 k-points): from 17 s (bands at 27 k-points) to 41 s (bands at 70 k-points) on 16 vCPUs (AMD EPYC), summing to 83 s.", "BoltzTraP2, band interpolation and Boltzmann transport (14 atoms, 24 bands, 120 irreducible k-points): 8 s on 4 vCPUs (Intel Xeon).", "BoltzTraP2, band interpolation and search for valleys (14 atoms, 24 bands, 120 irreducible k-points): 3 s on 4 vCPUs (Intel Xeon).", "Together these used 23 vCPU-minutes."]}}